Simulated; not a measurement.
{"formula": "Mg2Cd3TeS4", "space_group": "I-4m2", "property": "point defect", "of": {"defect": "F on S's site", "site": ["S", "4f", 0, 0.5, 0.6375]}, "method": {"name": "HSE06 supercell at one k-point, with the atoms held where r²SCAN+rVV10 left them after a search in PBEsol, and corrected for its size", "program": "VASP 6.6.1, with our DFT code for the band gap and the permittivities, and pydefect 0.10.1 for the correction"}, "notes": ["Charges from +1 to −1 were calculated, in a supercell of 90 atoms whose images lie 12.6 Å apart. There, at one mean-value k-point, away from Γ, VASP relaxed 13 defect structures with PBEsol, and then, with r²SCAN+rVV10, the best at each charge that the defect held. A relaxation stops, often at its first step in the second functional, once it is predicted to gain under 4 meV more in the first or 8 meV in the second, and that gain is counted. One that runs out of steps may have up to 50 meV left. The size correction (after Kumagai and Oba) uses a static permittivity of 8.2 to 8.3 by axis. Of two sites it is on the one that is lowest at a charge of +1, by 0.24 eV in PBEsol. Its other charges were started only there, and on another site its levels may differ.", "Only the nearest neighbours are listed, so longer bonds may be left out.", "The remaining notes are on the crystal's structure and ground state.", "The gap in r²SCAN+rVV10 is typically 20 to 30% too narrow, by our tests."], "structure": {"cell": {"a": 4.211, "c": 28.906}, "sites": [["Mg", "4e", 0, 0, 0.4066], ["Cd", "2a", 0, 0, 0], ["Cd", "4e", 0, 0, 0.1875], ["Te", "2c", 0, 0.5, 0.25], ["S", "4f", 0, 0.5, 0.0495], ["S", "4f", 0, 0.5, 0.6375]], "relaxed_in": "r²SCAN+rVV10", "starting_structure": "a calculated one, made by putting other elements into a structure from the Materials Project or the Crystallography Open Database and relaxing it with the learned potential PET-OMat"}, "values": {"host_band_gap_eV": 1.77, "stable_charges": [1, -1], "transition_levels": [{"charges": "+1/-1", "above_valence_band_eV": 1.46, "below_conduction_band_eV": 0.31}]}, "ground_state": {"method": "r²SCAN+rVV10", "program": "our DFT code", "energy_above_hull_meV_per_atom": 51, "magnetic_order": "none"}, "notes_on_the_results": {"notes": ["VASP then ran HSE06 on three of the defect's structures and on the perfect cell, with the atoms held. Those are the states that were stable in r²SCAN or might become so, and the hybrid hasn't tested any other charge. The valence-band top is the perfect cell's highest level, moved by r²SCAN's step from its k-point to the true top, and the gap of 1.8 eV is HSE06's by our DFT code. These values leave out spin–orbit coupling, which narrows the ground state's gap by 0.09 eV.", "As the Fermi level rises through the gap, the defect's charge goes from +1 to −1. (+1/−1) lies 1.46 eV above the valence-band top and 0.31 eV below the conduction-band bottom. It takes more than one electron at once (negative U), and there the charge 0 lies 0.27 eV higher by a hydrogen-like estimate.", "Counting from the valence-band top, the study from r²SCAN+rVV10's energies, in the same gap, has (+1/−1) at 1.25 eV.", "At a charge of +1, it has 2 Mg at 1.94 Å, where S had 2 Mg at 2.46 Å and 2 Cd at 2.55 Å (of which 2 Cd are now 3.88 Å away), and lies 0.8 Å off the site, and 2 Cd atoms have moved 0.8 to 0.9 Å away from the defect's site. At a charge of −1, it has 2 Mg at 1.92 Å, where S had 2 Mg at 2.46 Å and 2 Cd at 2.55 Å (of which 2 Cd are now 3.21 to 3.25 Å away), and lies 1.6 Å off the site."], "on_the_method": {"known_error": "Twenty donors' levels were 0.13 eV from measured ones on average, but the eight deeper than 0.1 eV were 0.3 off and the worst 1.2."}}, "run_times": {"this_property": ["Our DFT code, r²SCAN single point, 2 runs (10 atoms): 8 s (49 k-points) and 33 s (243 k-points) on 4 vCPUs (Intel Xeon).", "Our DFT code, r²SCAN single point with band energies, 2 runs (10 atoms, 49 k-points): 5 s (bands at 8 k-points) and 15 s (bands at 34 k-points) on 4 vCPUs (AMD EPYC).", "Our DFT code, HSE06 single point with band energies (10 atoms, 81 k-points, bands at 1 k-point): 97 s on 16 vCPUs (AMD EPYC).", "Our DFT code, r²SCAN single point with band energies (10 atoms, 81 k-points, bands at 4 k-points): 11 s on 4 vCPUs (AMD EPYC).", "Our DFT code, r²SCAN DFPT Γ-point phonons, permittivity and Born charges with their ground state (10 atoms, 81 k-points, 200-point k-mesh for the density and further k-points of its own for the field's response): 67 s on 16 vCPUs (AMD EPYC).", "pydefect, finite-size charge corrections, 14 runs: 2 to 4 s each on 4 vCPUs (AMD EPYC), summing to 39 s.", "Its runs, timed or not, include those on the perfect crystal, and the semilocal search for the defect's structures."]}}